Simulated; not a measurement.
{"formula": "CoNi9Ga2", "space_group": "P4/mmm", "property": "magnetic ground state among collinear orders", "method": {"name": "r²SCAN", "program": "dft", "known_error": "On metals of V to Ni other than oxides and halides in our tests, it told rightly whether a magnet has a net moment or is an antiferromagnet in 82 of 96, made strong magnets' net moments 14% too large on average, and gave moments to 13 of 22 that have no magnetic order. Its competing phases and elements may have used any of our builds. Put on one zero, their energies agreed within 0.13 meV per atom in nine of ten, but about one magnetic run in fifty ended in another state."}, "notes": ["The moments are spins alone, and a site's is that within a sphere whose radius is about 0.4 of its atom's shortest bond.", "A label such as Ni1 counts that element's sites, in the structure's order.", "Moments that are too large can reverse the polarisation's sign, as they do in iron.", "r²SCAN puts the magnetic metals Cr, Fe and Co too low in energy beside many of their compounds, so one that has been made can seem unstable, most of all where that element is among its competing phases.", "In our tests r²SCAN made most magnetic metals' net moments too large, a few by over half. A weak moment can be several times too large, and even a large one may not be real."], "caution": "Some of these results are doubtful; see the notes after them.", "structure": {"cell": {"a": 3.518, "c": 10.597}, "sites": [["Co", "1a", 0, 0, 0], ["Ni", "1c", 0.5, 0.5, 0], ["Ni", "2e", 0, 0.5, 0.5], ["Ni", "2h", 0.5, 0.5, 0.3317], ["Ni", "4i", 0, 0.5, 0.1623], ["Ga", "2g", 0, 0, 0.3328]], "relaxed_in": "r²SCAN", "starting_structure": "a calculated one from the Alexandria database"}, "values": {"magnetic_order": "ferromagnetic", "kind_of_order_is_decided_in_this_method": true, "net_moment_μB_per_formula_unit": 6.39, "magnetisation_T": 0.57, "site_moments_μB": {"Co": 2.11, "Ni1": 0.8, "Ni2": 0.36, "Ni3": 0.41, "Ni4": 0.66}, "spin_polarisation_at_fermi_level_percent": -61, "list_of_orders": [{"order": "parallel spins", "energy_meV_per_magnetic_atom": 0}, {"order": "spins opposed in none of the Co–Ni1 pairs at 2.49 Å, none of the Co–Co pairs at 3.52 Å and all at 10.60 Å", "energy_meV_per_magnetic_atom": 15.3}, {"order": "spins opposed in half of the Co–Ni1 pairs at 2.49 Å, all of the Co–Co pairs at 3.52 Å and all at 10.60 Å (0.6 μB on Ni)", "energy_meV_per_magnetic_atom": 54}]}, "ground_state": {"method": "r²SCAN", "program": "dft", "energy_above_hull_meV_per_atom": 5}, "notes_on_the_results": {"notes": ["By their coarse meshes of k-points, the list's energies can be several meV off.", "The polarisation is averaged over about 0.1 eV, and is negative since it favours the minority spin.", "This is the lowest state found from 14 collinear starts. The list's distances and energies, per magnetic atom, are from rougher runs with fewer k-points, on the structure relaxed from parallel spins. With the two compared states relaxed and with the full k-points, the best other state lies 15.3 meV per magnetic atom higher. The list leaves out further states, from +54 up. The atoms that count as magnetic here are all of the Co and 5/9 of the Ni."]}}